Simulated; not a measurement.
{"formula": "Sr6Rh2Pd", "space_group": "P-31m", "property": "optical response and colour of a metal", "method": {"name": "r²SCAN", "program": "dft", "known_error": "In our tests on 21 metals, its reflectance near 633 nm missed the measured one by 4 percentage points in the median, but by 19 to 28 in copper, TiN and AuAl₂, and in an earlier test by 38 in VN."}, "notes": ["The spectrum is that of independent particles, without local fields or spin–orbit coupling. The free electrons' damping isn't calculated, but taken as 0.1 eV. The transitions between bands are smeared by 0.1 eV, and their lifetimes, which would smooth peaks and dips, are left out.", "A reflectance is a flat surface's at normal incidence, and the colour is that of its mirror reflection in daylight. They and ε are means over polarisations. The film is free-standing and has that mean ε, and the sunlight is AM1.5G. The sphere is far smaller than the wavelength, and a value for a range is a mean over photon energy.", "The lowest plasmon is taken as the first energy at which ε₁ rises through zero with an ε₂ under 2, or under 5 if that zero is sharp. The strongest peak of energy loss can lie far higher."], "structure": {"cell": {"a": 7.366, "c": 7.027}, "sites": [["Sr", "6k", 0.3392, 0, 0.2374], ["Rh", "2c", "1/3", "2/3", 0], ["Pd", "1b", 0, 0, 0.5]], "relaxed_in": "r²SCAN", "starting_structure": "a calculated one from the Alexandria database"}, "values": {"unscreened_plasma_energy_of_free_electrons_eV": 2.61, "least_unscreened_plasma_energy_over_polarisations_eV": 2.29, "polarisation_of_plasmon_and_onset": "along c", "lowest_plasmon_eV": 5.39, "interband_onset_eV": null, "reflectance_percent": {"450 nm": 42, "550 nm": 47, "633 nm": 53, "650 nm": 54}, "permittivity_at_633_nm": {"ε1": -4.3, "ε2": 9.5}, "interband_ε2": {"0.5 eV": 32, "0.75 eV": 26, "1 eV": 27, "1.25 eV": 21, "1.5 eV": 17, "2 eV": 9.1, "3 eV": 5.9, "5 eV": 1.9}, "plasmonic_quality_−ε1/ε2_at_633_nm": 0.45, "colour_CIELAB": {"L*": 75, "a*": 2, "b*": 6, "C*": 7}, "sunlight_absorbed_by_an_opaque_piece_percent": 47, "daylight_through_a_10_nm_film_percent": 46, "width_of_hyperbolic_range_eV": 0.0, "absorption_of_a_small_sphere_in_water_um2_per_um3": {"400 to 700 nm": 35, "700 to 1350 nm": 8.1}, "mean_interband_ε2_from_800_to_2500_nm": 24}, "ground_state": {"method": "r²SCAN", "program": "dft", "energy_above_hull_meV_per_atom": 56, "magnetic_order": "none"}, "notes_on_the_results": {"notes": ["The free electrons' plasma energy is 2.61 eV (2.3 across c and 3.1 along c). The plasmon is given for light polarised along c, where the crystal conducts best. With the transitions between bands, the lowest plasmon lies at 5.39 eV, where that polarisation's ε₁ rises through zero and ε₂, with the free electrons' part, is 1.5. By axis, the lowest plasmons are: 5.22 eV (a zero at 0.50 eV is too damped) across c and 5.39 eV along c.", "Up to 8 eV, the mean ε₂ of the transitions between bands has a local peak of 2.5 at 7.6 eV. For light polarised along c, the ε₂ of the transitions between bands is already over 1 at 0.3 eV, the lowest energy that is looked at, so no onset is given. A clear window, in which it stays under 1 just above the plasmon, is looked for only where the plasmon lies under 5 eV.", "At 633 nm, depending on the polarisation, it reflects 52% across c and 55% along c, a contrast of 3 points.", "Between 0.5 and 5 eV, a small sphere of it in water absorbs with its most prominent peak at 4.80 eV, where its cross-section for each volume is 109 μm² per μm³ and ε is −1.3 + 2.7i. The sphere's plasmon needs ε₁ near −3.5 and a small ε₂.", "From 0.50 eV to 1.04 eV, ε₁ is negative for one polarisation and positive for another, and that is the widest of several such stretches. But to count as hyperbolic it has to be larger in size than ε₂ in both, and no such range is 0.05 eV wide. Within that stretch it comes nearest at 0.75 eV, where ε is 9.9 + 28i across c and −9.3 + 26i along c."]}, "run_times": {"this_property": ["r²SCAN single point with independent-particle optics (9 atoms, 6×6×6 k-mesh, 190 bands, k·p interpolation between the k-points): 2.1 min on 4 vCPUs (AMD EPYC)."]}}